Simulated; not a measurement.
{"formula": "SrGeAs2", "space_group": "C2/c", "property": "Bader charges", "method": {"name": "r²SCAN+rVV10, with Bader's analysis of the density", "program": "our DFT code", "known_error": "In our tests on over 100 crystals, our DFT code's and VASP's mean charges of an element differed by 0.01 e in the median, and by about 0.3 e at most, in perchlorates, where our DFT code's match a calculation with all the electrons."}, "notes": ["Sites are numbered by element in the order of the structure's list, and are given only where an element's atoms differ by 0.05 e or more.", "A Bader charge is not an oxidation state: in a salt it's usually smaller, and in an alloy it also counts how the atoms share the space.", "Our own script averages the atoms' charges, and gives any maximum of the density on a bond between two like atoms of a non-metal or metalloid to those atoms."], "caution": "The crystal's structure or ground state is in some doubt; see the notes after the results.", "values": {"mean_charges_e": {"Sr": 1.46, "Ge": 0.48, "As": -0.97}, "charges_of_unlike_sites_e": {"As1": -0.95, "As2": -0.98, "As3": -0.93, "As4": -1.02, "As5": -0.96}, "mean_basin_volumes_Å3": {"Sr": 20.4, "Ge": 18.7, "As": 33.1}}, "structure": {"cell": {"a": 10.929, "b": 10.863, "c": 14.434, "beta": 100.27}, "sites": [["Sr", "8f", 0.0176, 0.1708, 0.3935], ["Sr", "8f", 0.2079, 0.4514, 0.1232], ["Ge", "8f", 0.1027, 0.1881, 0.655], ["Ge", "8f", 0.1433, 0.4386, 0.8392], ["As", "4e", 0, 0.4102, 0.25], ["As", "4e", 0, 0.9449, 0.25], ["As", "8f", 0.0188, 0.3437, 0.9438], ["As", "8f", 0.1862, 0.0384, 0.5563], ["As", "8f", 0.2355, 0.1947, 0.2472]], "relaxed_in": "r²SCAN+rVV10", "starting_structure": "a calculated one from the Alexandria database"}, "ground_state": {"method": "r²SCAN+rVV10", "program": "our DFT code", "energy_above_hull_meV_per_atom": 52, "magnetic_order": "none"}, "notes_on_the_results": {"notes": ["The remaining notes are on the crystal's structure and ground state.", "At its size, the gap in r²SCAN+rVV10 is typically 20 to 40% too narrow, by our tests, and can be under half the real one."]}, "run_times": {"this_property": ["Our DFT code, r²SCAN+rVV10 single point with Bader charges (32 atoms, 48 k-points): 47 s on 16 vCPUs (Intel Xeon)."]}}